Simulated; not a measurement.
{"formula": "BaYAu2Ge2", "space_group": "P-3m1", "property": "orbital make-up of the electronic states", "method": {"name": "r²SCAN, with Löwdin's projections of the states", "program": "our DFT code", "known_error": "In our tests on 61 crystals, our DFT code and VASP agreed within 0.05 eV on a centre and 1 point on a share nine times in ten, but another choice of orbitals often changes a share by 10 to 60% of itself, and typically moves a centre by 0.1 eV, or by 0.3 for an early metal's d and 0.7 for a metal's p."}, "notes": ["Our DFT code projects the states on free atoms' orbitals, made orthogonal by Löwdin's method, and our own script averages over energy, so counts and shares are approximate.", "A shell's centre is the mean energy of the middle 80% of its filled states, over all its element's atoms, and its marks are the means around their 10% and 90% points. Its count includes its share of the bonds, so a formally empty shell has one too.", "Energies are from the Fermi level, and states are counted down to −12 eV, or −17 for Ba 5p, Y 4d, Ge 4s and Ge 4p. A shell may have gaps between its marks, so its centre is a mean and needn't be a level. Weight in a distant band can pull a mark far out, and the centre too.", "Densities of states are of both spins, and are converged to about 5%, except beside narrow peaks and in dips. Those at the Fermi level are averaged over about 0.1 eV, so beside a steep edge they take in its tail.", "The rest of the states lies in shells that aren't named, such as most elements' outer s, or in no orbital, as between the atoms. Most metals' empty p shells aren't projected on, so their neighbours' counts and shares take in part of that weight.", "The empty d shell of Ba is projected on for the shares, and not for the counts.", "The d shells of Ba and Y are wide enough to take in part of the neighbours' states, so their weight in the filled states and at the Fermi level can be too high.", "These states are calculated without spin–orbit coupling, which would split Au 5d and Ba 5p."], "values": {"filled_shells": {"Ba 5p": {"electrons_per_atom": 6.0, "centre_eV": -13.63, "lower_mark_eV": -13.8, "upper_mark_eV": -13.2}, "Y 4d": {"electrons_per_atom": 2.1, "centre_eV": -2.98, "lower_mark_eV": -7.8, "upper_mark_eV": -0.4}, "Au 5d": {"electrons_per_atom": 9.6, "centre_eV": -4.94, "lower_mark_eV": -5.8, "upper_mark_eV": -3.8}, "Ge 4s": {"electrons_per_atom": 1.6, "centre_eV": -8.44, "lower_mark_eV": -9.7, "upper_mark_eV": -3.3}, "Ge 4p": {"electrons_per_atom": 3.5, "centre_eV": -2.4, "lower_mark_eV": -5.8, "upper_mark_eV": -0.4}}, "states_at_the_fermi_level_per_eV_per_atom": 0.61, "mean_states_per_eV_per_atom_in_ranges_from_the_fermi_level": {"−1.5 to 0 eV": 0.55, "−0.3 to 0 eV": 0.58, "0 to 0.3 eV": 0.4, "0 to 1.5 eV": 0.41}, "shares_at_the_fermi_level_percent": {"Ge 4p": 54, "Ba 5d": 15, "Y 4d": 13, "Au 5d": 10, "Ge 4s": 1, "the rest": 7}, "states_at_the_fermi_level_per_eV_per_atom_of_its_element": {"Ba 5d": 0.56, "Y 4d": 0.47, "Au 5d": 0.18, "Ge 4s": 0.016, "Ge 4p": 1.0}}, "structure": {"cell": {"a": 4.507, "c": 8.295}, "sites": [["Ba", "1a", 0, 0, 0], ["Y", "1b", 0, 0, 0.5], ["Au", "2d", "1/3", "2/3", 0.3049], ["Ge", "2d", "1/3", "2/3", 0.7161]], "relaxed_in": "r²SCAN", "starting_structure": "a calculated one from the Alexandria database"}, "ground_state": {"method": "r²SCAN", "program": "our DFT code", "energy_above_hull_meV_per_atom": 8, "magnetic_order": "none"}, "notes_on_the_results": {"notes": ["Within 1.5 eV of the Fermi level the density of states, per eV and atom and averaged over about 0.1 eV, is highest (0.90) at +1.25 eV. Within 1.5 eV of the Fermi level it is lowest (0.098) at +0.45 eV."]}, "run_times": {"this_property": ["Our DFT code, r²SCAN single point with density of states, 2 runs (6 atoms, 405 k-points, 2,312-point k-mesh for the density of states): 10 to 14 s each on 16 vCPUs (AMD EPYC).", "Of these, the runs added for the analysis of the shells (methods run: r²SCAN) used 3.7 vCPU-minutes.", "Of these, the runs added for the analysis of the Fermi level (methods run: r²SCAN) used 2.7 vCPU-minutes.", "A calculation may also rest on runs that weren't added for it."]}}